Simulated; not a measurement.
{"formula": "SrAcGaS4", "space_group": "P2_1/m", "property": "refractive index and optical absorption", "method": {"name": "r²SCAN+rVV10 by independent particles, moved to HSE06's gap, without excitons, local fields, phonons or spin–orbit coupling", "program": "dft", "known_error": "In our tests on 54 crystals with direct gaps over 1.2 eV, it missed the refractive index measured below the gap by 3% on average, while Abbe numbers were about a quarter too high, and absorption near the edge was often only half the measured."}, "notes": ["The onsets share the error of HSE06's gap. In our tests on 150 semiconductors to which it gave 1 to 4 eV, HSE06 missed the measured gap by 0.3 eV on average, and was up to about 1 eV too narrow in ionic ones.", "Coordinates of k are in the reciprocal axes of the conventional cell.", "The remaining notes are on the crystal's structure and ground state.", "The gap in r²SCAN+rVV10 is typically 20 to 30% too narrow, by our tests."], "values": {"refractive_index_at_long_wavelengths": 2.29, "electronic_permittivity": 5.24, "refractive_index_at_589_nm": 2.38, "refractive_index_at_589_nm_by_polarisation": {"along b": 2.36, "at 47° from a": 2.38, "at 30° from c": 2.41}, "birefringence_at_long_wavelengths": 0.055, "birefringence_at_589_nm": 0.055, "abbe_number": 19, "onset_of_direct_absorption_at_1_per_μm_eV": 3.75, "onset_above_band_gap_eV": 1.06, "onset_of_direct_absorption_at_10_per_μm_eV": 4.48, "direct_absorption_at_589_nm_per_μm": 0, "efficiency_of_an_ideal_solar_cell_0.5_μm_thick_by_direct_absorption_percent": 0.6}, "structure": {"cell": {"a": 6.719, "b": 6.655, "c": 8.271, "beta": 107.8}, "sites": [["Sr", "2e", 0.2349, 0.25, 0.4333], ["Ga", "2e", 0.7264, 0.25, 0.7973], ["Ac", "2e", 0.2743, 0.25, 0.9446], ["S", "2e", 0.9057, 0.25, 0.0812], ["S", "2e", 0.925, 0.25, 0.623], ["S", "4f", 0.5017, 0.0076, 0.2569]], "relaxed_in": "r²SCAN+rVV10", "starting_structure": "a calculated one from the Alexandria database"}, "ground_state": {"method": "r²SCAN+rVV10", "program": "dft", "energy_above_hull_meV_per_atom": 38, "magnetic_order": "none"}, "notes_on_the_results": {"notes": ["Every transition is moved up by 0.53 eV, which makes the least direct gap 2.96 eV, as in HSE06. The band gap in HSE06 is 2.69 eV, and without phonons nothing is absorbed between the two.", "The transition across r²SCAN+rVV10's least direct gap, at the zone-boundary point k = (0.5, 0, 0), is weak: its Kane energy 2|p|²/m is 0.04 eV, as a mean over polarisations. The first transition at that point whose mean Kane energy is 1 eV or more lies 1.28 eV higher.", "Direct absorption that is under 1 per μm, but can still matter in a thick piece, begins at the least direct gap of 2.96 eV.", "Some polarisation reaches 1 per μm at 3.63 eV, and at 4.02 eV all of them do, a spread of 0.38 eV. The first polarisation lies along b and the last at 48° from a, 90° apart.", "Up to 10 eV, the mean ε₂, smoothed by 0.1 eV, has a peak of 11 at 7.3 eV.", "Sunlight (AM1.5G) offers 4.1 mA/cm² above the band gap of 2.69 eV, of which a film 500 nm thick on a mirror, with no reflection at its front, absorbs 0.3 by direct transitions. With only the radiative loss of a perfect absorber with that gap, a film's efficiency would be 0.6%."]}, "run_times": {"this_property": ["HSE06 single point with band energies (14 atoms, 24 k-points, bands at 3 k-points): 30 s on 32 vCPUs (Intel Xeon).", "r²SCAN+rVV10 single point with independent-particle optics, 2 runs (14 atoms, 60 k-points): 96 s (1 k-point for the optics, 59 empty bands) and 16 min (99 empty bands, k·p interpolation between the k-points) on 4 vCPUs (Intel Xeon).", "Together these used 86 vCPU-minutes."]}}